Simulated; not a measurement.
{"formula": "Bi2I4O13", "space_group": "P2_12_12_1", "property": "relaxed structure and ground state", "method": {"name": "MS2", "program": "VASP 6.6.1", "in_general": "The crystal is relaxed with density functional theory in VASP, a plane-wave PAW code, using MS2, a meta-GGA functional, with spin. DFT starts from a learned potential's guess (PET-MAD or PET-OMat) where that lies near the starting structure, and from the starting structure too where the guess goes far. A few collinear magnetic orders are tried wherever a moment survives, and the relaxation keeps the starting symmetry unless such an order lowers it. All this is at 0 K, for perfectly ordered crystals, without zero-point energy, spin–orbit coupling, a Hubbard U or long-range dispersion forces. VASP gives the energies, forces and stresses, and our own optimiser moves the atoms and the cell, with the stress corrected for the finite cutoff. In our tests, runs on one structure settled in states up to 0.17 eV per atom apart, and volumes were up to 8% too small.", "caveats": ["Spin–orbit coupling, which is left out, may narrow this gap. In our tests on 266 insulators with bismuth, pooled over methods from PBE and r²SCAN to hybrids and G₀W₀, it took 0.45 eV off the gap in the median, and up to 1.7."]}, "structure": {"cell": {"a": 5.741, "b": 12.337, "c": 16.895}, "sites": [["Bi", "4a", 0.2131, 0.1513, 0.1732], ["Bi", "4a", 0.2349, 0.512, 0.2028], ["I", "4a", 0.0631, 0.141, 0.9688], ["I", "4a", 0.1154, 0.5509, 0.9277], ["I", "4a", 0.183, 0.8277, 0.2374], ["I", "4a", 0.237, 0.8334, 0.9098], ["O", "4a", 0.0211, 0.071, 0.3976], ["O", "4a", 0.0394, 0.5079, 0.5607], ["O", "4a", 0.0423, 0.6312, 0.427], ["O", "4a", 0.0619, 0.1711, 0.5563], ["O", "4a", 0.0737, 0.5374, 0.8206], ["O", "4a", 0.0999, 0.9476, 0.5504], ["O", "4a", 0.0888, 0.3303, 0.2018], ["O", "4a", 0.0903, 0.8478, 0.8138], ["O", "4a", 0.1052, 0.2914, 0.3891], ["O", "4a", 0.0891, 0.9824, 0.2239], ["O", "4a", 0.1059, 0.1524, 0.8154], ["O", "4a", 0.1343, 0.6671, 0.2646], ["O", "4a", 0.1898, 0.7193, 0.5604]], "relaxed_in": "MS2", "starting_structure": "a measured one from the Crystallography Open Database", "before_relaxation": {"space_group": "P2_12_12_1", "cell": {"a": 5.683, "b": 12.394, "c": 16.849}, "sites": [["Bi", "4a", 0.216, 0.1559, 0.175], ["Bi", "4a", 0.2277, 0.5123, 0.2027], ["I", "4a", 0.0604, 0.1405, 0.97], ["I", "4a", 0.1202, 0.547, 0.9276], ["I", "4a", 0.1887, 0.8279, 0.2353], ["I", "4a", 0.236, 0.8325, 0.9115], ["O", "4a", 0.0286, 0.0683, 0.3987], ["O", "4a", 0.0369, 0.5066, 0.5579], ["O", "4a", 0.0416, 0.632, 0.4238], ["O", "4a", 0.0634, 0.1642, 0.5576], ["O", "4a", 0.0818, 0.537, 0.8196], ["O", "4a", 0.0861, 0.9418, 0.5498], ["O", "4a", 0.0867, 0.3312, 0.2025], ["O", "4a", 0.0867, 0.8439, 0.8164], ["O", "4a", 0.0963, 0.2881, 0.3918], ["O", "4a", 0.0968, 0.9816, 0.2249], ["O", "4a", 0.1012, 0.1552, 0.8149], ["O", "4a", 0.1296, 0.6646, 0.2623], ["O", "4a", 0.1964, 0.7158, 0.5593]]}}, "values": {"volume_Å3_per_atom": 15.75, "density_g_per_cm3": 6.29, "formation_energy_eV_per_atom": -0.643, "band_gap_eV": 3.37, "least_direct_gap_eV": 3.37, "magnetic_order": "none"}, "measured": ["Measured at 163 K: a = 5.683 Å, b = 12.394 Å and c = 16.849 Å (Cao et al., Inorganic Chemistry, 2011; COD 4327180). The relaxed volume is 0.8% larger. In the measured cell, the relaxed fractional coordinates put every atom within 0.11 Å of its measured place."], "notes_on_the_results": {"notes": ["Relaxed Bi₂I₄O₁₃: space group P2_12_12_1, 76 atoms in the primitive cell, 15.75 Å³ per atom, 6.29 g/cm³", "Neighbours: Bi1 has 7 O at 2.25 to 2.64 Å [1 more O at 3.12 Å]. Bi2 has 8 O (5 at 2.25 to 2.39 and 3 at 2.69 to 2.96 Å). I1, I2 and I4 have 3 O at 1.81 to 1.87 Å [IO₃ trigonal pyramid]. I3 has 4 O at 1.81 to 2.05 Å. O1, O3 and O5 have 1 I at 1.83 to 1.87 Å and 1 Bi at 2.25 to 2.36 Å (I–O–Bi 119 to 143°). O2, O6 and O13 have 1 I at 1.81 Å and 1 Bi at 2.55 to 2.74 Å (I–O–Bi 116 to 135°). O4 and O9 have 1 I at 1.82 Å. O7, O10 and O12 have 1 I at 1.87 to 2.05 Å and 2 Bi at 2.25 to 2.39 Å. O8 has 1 I at 1.84 Å and 2 Bi at 2.63 and 2.69 Å. O11 has 1 I at 1.81 Å and 1 Bi at 2.96 Å (I–O–Bi 120°). The shortest Bi–Bi distance is 3.74 Å.", "Formation energy: −0.643 eV per atom, from rhombohedral Bi (space group R-3m), solid I₂ (space group Cmce) and O₂ molecules.", "Magnetism: no moments survive from a start with parallel spins.", "Band gap (MS2): 3.37 eV, direct, at Γ. Spin–orbit coupling, which is left out, may narrow this gap. In our tests on 266 insulators with bismuth, pooled over methods from PBE and r²SCAN to hybrids and G₀W₀, it took 0.45 eV off the gap in the median, and up to 1.7."]}, "run_times": {"this_calculation": ["The learned potential PET-MAD, first guess at the structure, which DFT may not use (76 atoms): 23 s on 4 vCPUs (AMD EPYC).", "VASP, MS2 single point, 2 runs (76 atoms): 39 min (6 k-points, spin-polarised, light settings) and 68 min (20 k-points) on 16 vCPUs (AMD EPYC).", "The learned potential PET-OMat, finite-difference Hessian to precondition DFT's relaxation (76 atoms): 50 s on 4 vCPUs (Intel Xeon).", "VASP, MS2 relaxation (76 atoms, 6 k-points, 5 steps): 61 min on 16 vCPUs (AMD EPYC).", "VASP, MS2 single point with band energies (76 atoms, 8 k-points, bands at 36 k-points): 3.4 h on 16 vCPUs (AMD EPYC).", "Together these used 99 vCPU-hours."]}}